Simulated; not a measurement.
{"formula": "YIr4In", "space_group": "F-43m", "property": "relaxed structure and formation energy", "method": {"name": "r²SCAN", "program": "our DFT code", "known_error": "On alloys and other crystals with few anions or none in our tests, it missed measured formation enthalpies by 0.05 eV per atom and volumes by 1.5% on average. Its competing phases and elements may have used any of our builds. Put on one zero, their energies agreed within 0.13 meV per atom in nine of ten, but about one magnetic run in fifty ended in another state."}, "notes": ["A learned potential took the relaxation's first steps, and DFT finished it. No distortion of lower symmetry was looked for, except any that an order of spins or orbitals brings, so the crystal may be unstable against one.", "The values with spin–orbit coupling rest on a further run, with no atom moved. All the others leave it out. In our tests on six compounds, our DFT code and VASP differed by 0.01 eV per atom on average in the coupling's effect on the formation energy.", "The hull is built from a list of measured and predicted phases of these elements, in the same method. Most of those were relaxed by a learned potential and then loosely by DFT, which in a few left the potential's cell as it was.", "In our tests the cohesive energies of 22 transition metals missed by 0.4 eV per atom on average, and a compound carries its elements' errors in proportion.", "The states at the Fermi level are averaged over about 0.1 eV.", "The formation energy is relative to hcp Y (ferromagnetic in r²SCAN, unlike the real metal; the moments lower that metal by about 40 meV per Y atom), fcc Ir and tetragonal In.", "Our list of phases has no other structure of this formula, so none was compared."], "structure": {"cell": {"a": 7.473}, "sites": [["Y", "4a", 0, 0, 0], ["Ir", "16e", 0.6244, 0.6244, 0.6244], ["In", "4c", 0.25, 0.25, 0.25]], "relaxed_in": "r²SCAN", "before_relaxation": {"source": "a calculated one from the Alexandria database", "space_group": "F-43m", "cell": {"a": 7.528}, "sites": [["Y", "4a", 0, 0, 0], ["Ir", "16e", 0.6246, 0.6246, 0.6246], ["In", "4c", 0.25, 0.25, 0.25]]}}, "values": {"formation_energy_eV_per_atom": -0.436, "energy_above_hull_meV_per_atom": 71, "cohesive_energy_eV_per_atom": 6.27, "band_gap_eV": 0.0, "states_at_fermi_level_per_eV_per_atom": 0.96, "unenhanced_sommerfeld_coefficient_mJ_per_K2_per_mol_of_atoms": 2.27, "density_g_per_cm3": 15.48, "volume_Å3_per_atom": 17.39, "magnetic_order": "none", "formation_energy_with_spin_orbit_eV_per_atom": -0.452, "band_gap_with_spin_orbit_eV": 0.0, "states_at_fermi_level_with_spin_orbit_per_eV_per_atom": 0.86, "dimensions_of_bonding": 3, "is_polar": false, "nearest_neighbours_Å": {"Ir–Ir": 2.63, "Ir–In": 3.1, "Y–Ir": 3.1}, "neighbours": {"Y": "12 Ir at 3.10 Å and 4 In at 3.24 Å", "Ir": "6 Ir (3 at 2.63 and 3 at 2.65 Å), 3 In at 3.10 Å and 3 Y at 3.10 Å [icosahedron]", "In": "12 Ir at 3.10 Å and 4 Y at 3.24 Å"}, "lowest_mixture_of_other_formulas": [{"formula": "YIr2", "space_group": "Fd-3m", "share_of_atoms": 0.5, "formation_energy_eV_per_atom": -0.872, "structure_is_from": "the Materials Project"}, {"formula": "IrIn2", "space_group": "Fm-3m", "share_of_atoms": 0.25, "formation_energy_eV_per_atom": -0.282, "structure_is_from": "Alexandria"}, {"formula": "Ir", "share_of_atoms": 0.25}], "energy_above_that_mixture_meV_per_atom": 71}, "notes_on_the_results": {"notes": ["No lower state came from starting with parallel or opposed spins."]}, "run_times": {"relaxation_and_ground_state": ["The learned potential PET-MAD, first guess at the structure, which DFT may not use (6 atoms): 14 s on 4 vCPUs (AMD EPYC).", "Our DFT code, r²SCAN single point, 17 runs: from 6 s (6 atoms, 7×7×7 k-mesh, light settings) to 38 s (12 atoms, 256 k-points, spin-polarised, light settings) on 4 vCPUs (AMD EPYC), summing to 4.9 min.", "Our DFT code, r²SCAN single point, 2 runs (12 atoms, 216 k-points, spin-polarised, light settings): 11 to 15 s each on 16 vCPUs (AMD EPYC).", "Our DFT code, r²SCAN relaxation (6 atoms, 7×7×7 k-mesh, 4 steps): 11 s on 4 vCPUs (AMD EPYC).", "Our DFT code, r²SCAN single point with band energies (6 atoms, 432 k-points, bands at 83 k-points): 13 s on 4 vCPUs (AMD EPYC).", "Our DFT code, r²SCAN single point with density of states (6 atoms, 6×6×6 k-mesh, 12×12×12 k-mesh for the density of states): 14 s on 4 vCPUs (AMD EPYC).", "Our DFT code, r²SCAN+SOC single point with density of states (6 atoms, 6×6×6 k-mesh, 12×12×12 k-mesh for the density of states): 12 s on 16 vCPUs (AMD EPYC).", "Together these used 33 vCPU-minutes."]}}